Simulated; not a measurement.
{"property": "binding of a point defect to a dislocation", "host": "Si", "host_structure": "diamond-cubic", "dislocation": "perfect screw dislocation", "burgers_vector": "1/2⟨110⟩, 3.85 Å long", "line": "⟨110⟩", "form": "glide set, reconstructed with a double period, which in r²SCAN lies 0.08 eV/Å above the lowest form found", "defect": "Ta in place of Si", "series": ["Substitutes for Si, and its vacancy, at the perfect screw dislocation (glide set) in Si, by defect", "Ta in place of Si at the dislocations of Si, by dislocation", "Substitutional Ta at the perfect screw dislocation (glide set) in diamond-cubic elements, by host"], "definition": "The defect's energy in the perfect crystal less that at its best place found at the core, each over the same cell without it, so that a positive value means attraction. The defect is defined by the atoms added and removed, and may take any shape. The main value has the Fermi level at the middle of each method's own gap, and on each side the charge that HSE06 makes stable there, among those found. The cores' own bands keep their filling.", "cell": "A periodic cell of 576 atoms, 15.4 Å long along the line, has two straight dislocations of opposite sign. Each lies 19 Å from the nearest other, and the cell was strained to cancel its mean stress, except along the line. They were begun undissociated, and the cell is too small for widely split partials. One dislocation takes the defect.", "method": "Plane-wave PAW DFT in our DFT code, at 0 K, with no vibrations or spin–orbit coupling. Every run has a cutoff of 330 eV (the middle of its fade, and below the program's default for many elements) and Gaussian smearing of 0.01 eV. r²SCAN relaxed the structures, at its own lattice. The values in HSE06 and a dielectric-dependent r²SCAN hybrid (8.5% exact exchange, which is 1/ε∞ in r²SCAN) are single points on those. Each supercell's energy follows our DFT code's search for lower electronic states, magnetic ones included. The reference is a perfect supercell of 576 atoms with the same length along the line. Forces are under 0.02 eV/Å, at the k-point (¼, ¼, ¼). Charged cells have Kumagai and Oba's correction, with r²SCAN's static permittivity (a mean of 11.7), and the two cells are aligned by the potential at the atoms farthest from the cores. A charge counts only where our own test finds its carriers bound to the defect, and not spread through the cell or along a core. A carrier that only a hybrid's own relaxation would trap is missed.", "search": "At the core the learned potential PET-MAD made 63 relaxations, from unlike sites and from random leaps. At each charge of the main search another learned potential relaxed 43 starts. DFT relaxed 15 structures: the lowest of those and some sites picked for their strain or bonding, and at other charges its own lowest. The perfect crystal was searched likewise, with 9 in DFT.", "known_errors": "This kind of calculation missed its small check against measurements. In Si, r²SCAN binds neutral O 44% and neutral B 90% more strongly than measured, and neutral Au 53% more weakly, though measurements average over sites. A weaker check of sites, mostly against images of nitride alloys, passed with 9 of 10: in eight cases in GaN, AlN and diamond (four from one experiment) r²SCAN puts the solute on the observed side of the core, as its size alone would, and in GaN it picks the dislocation that gathers more Al, but not the one that gathers more Mg. Binding energies in other hosts, and the charge levels, are unchecked. In 15 repeats, a cell with 1.8 times the atoms changed r²SCAN's binding by 0.025 eV (3%) on average, and by up to 0.08 eV (20%) for a charged dopant in GaAs. In 5, a longer line changed it by 0.016 eV (1%) on average. In 29 random cases, two searches from different seeds, one twice as wide and neither with exchanges of atoms, gave main values within 0.05 eV in 25. For a vacancy and an interstitial in SiC they differed by 0.6 and 0.7 eV (19 and 66%). In 6 cases the energy at some charge differed by over 0.1 eV, so the other charges and the levels are less sure. On 67 bindings in 14 semiconductors, r²SCAN in VASP differed by 0.024 eV (2%) on average, and at most by 0.18 eV (43%), for Cu in InP. That leaves out five in which VASP ended in another spin state, and those in which it gave no value. In 58 tests of r²SCAN, PBEsol and RPBE on small cells, these settings gave forces within 0.5% of those at 600 eV with the default cores.", "charge": {"at_the_core": 0, "in_the_perfect_crystal": 0}, "binding_energy_eV": {"r²SCAN": 1.58, "HSE06": 1.62, "dielectric-dependent r²SCAN hybrid": 1.55}, "agreement": "All find attraction. They span 0.07 eV, or 4% of their mean size.", "by_charge": {"+1": {"r²SCAN at the core": "5 Si at 2.49–2.77 Å, 0.0 μB", "r²SCAN in the perfect crystal": "4 Si at 2.45–2.74 Å, 0.0 μB", "binding_eV": {"r²SCAN": 1.53, "HSE06": 1.56}}, "0": {"r²SCAN at the core": "5 Si at 2.45–2.75 Å, 1.0 μB", "r²SCAN in the perfect crystal": "4 Si at 2.50 Å, 1.0 μB", "binding_eV": {"r²SCAN": 1.58, "HSE06": 1.62}}, "−1": {"r²SCAN at the core": "5 Si at 2.41–2.76 Å, 0.0 μB", "r²SCAN in the perfect crystal": "4 Si at 2.49 Å, 2.0 μB", "binding_eV": {"r²SCAN": 1.57, "HSE06": 1.6}}}, "charge_levels": {"about": "Transitions between the charges that count, in eV above the perfect crystal's valence edge, so with no shallow, hydrogen-like ones. HSE06 has only the charges that r²SCAN makes stable in or near its gap, at the core or in the crystal. The core's are given only within the window in which the clean core stays neutral, as judged by the clean array's bands and by opening a bond to trap two carriers.", "r²SCAN": {"crystal's_gap": 0.77, "in_the_perfect_crystal": {"+1/0": 0.15, "0/−1": 0.51}, "window": [0.21, 0.57], "at_the_core": {"0/−1": 0.52}, "binding_eV_with_the_Fermi_level_at_the_window's_ends": [1.58, 1.57]}, "HSE06": {"crystal's_gap": 1.15, "in_the_perfect_crystal": {"+1/0": 0.36, "0/−1": 0.81}, "window": [0.22, 0.95], "at_the_core": {"+1/0": 0.3, "0/−1": 0.83}, "binding_eV_with_the_Fermi_level_at_the_window's_ends": [1.56, 1.6]}}, "by_place": {"about": "r²SCAN's binding at each unlike place that it relaxed, with the charge 0 there and in the perfect crystal.", "columns": ["x from the core's middle (Å)", "y", "the clean site's volume (% over the crystal's)", "nearest atoms", "binding (eV)"], "rows": [[-0.1, -1.0, 4.5, "5 Si at 2.45–2.75 Å", 1.58], [1.0, 0.4, 4.7, "5 Si at 2.44–2.76 Å", 1.55], [1.0, 3.6, 1.9, "5 Si at 2.47–2.72 Å", 1.41], [1.3, -0.5, 4.7, "6 Si at 2.47–2.89 Å", 1.21], [1.0, -1.1, 4.5, "6 Si at 2.47–2.89 Å", 1.15], [0.1, -2.7, 4.9, "5 Si at 2.49–2.77 Å", 1.12], [-3.4, 0.2, -3.7, "7 Si at 2.42–2.96 Å", 1.09], [-9.3, -9.8, 0.1, "4 Si at 2.50–2.51 Å", 0.06, "between the dislocations"]]}, "structures_in_r²SCAN": {"about": "Of the main states. Atoms are given in Å from the guest, with z along the line, and at the core y normal to {111}. The crystal's nearest neighbours are 2.36 Å apart. A Löwdin charge depends on its basis, and suits only a comparison of the two places.", "clean_core": {"period_ang": 7.7, "in_7.70_ang_of_line": {"rings_of_3_4_5_or_7_atoms": {"5": 4, "7": 8}, "atoms_without_their_four_usual_neighbours": {}}, "shortest_and_longest_bonds_ang": {"Si–Si": [2.29, 2.52]}, "least_and_greatest_bond_angle_deg": [92, 126]}, "at_the_core": {"ang_from_the_core's_middle": 1.0, "clean_site's_Voronoi_volume_percent_over_the_crystal's": 4.5, "clean_site's_neighbours": {"Si": 4}, "electron's_potential_energy_at_the_clean_site_over_the_far_atoms'_eV": -0.15, "nearest_atoms": "5 Si at 2.45–2.75 Å", "ang_off_its_site": 1.02, "host_atoms_that_moved_over_0.3_bonds": 0, "Lowdin_charge_e": 0.42, "moment_added_to_the_cell_muB": 1.0, "guest's_Hirshfeld_moment_muB": 0.49, "atoms": ["Ta 0.00 0.00 0.00", "Si 0.80 -1.75 -1.51", "Si -0.40 1.57 -1.87", "Si 0.87 0.61 2.39", "Si -2.57 0.71 -0.52", "Si 2.45 1.17 -0.44", "Si 0.76 -1.75 2.45", "Si -2.63 -1.65 -0.06", "Si 1.90 -2.52 0.56", "Si -1.48 -2.45 -1.90", "Si -1.48 -2.45 1.98", "Si -0.75 1.59 3.70", "Si -0.60 3.85 -1.38"]}, "in_the_perfect_crystal": {"nearest_atoms": "4 Si at 2.50 Å", "ang_off_its_site": 0.0, "host_atoms_that_moved_over_0.3_bonds": 0, "Lowdin_charge_e": 0.65, "moment_added_to_the_cell_muB": 1.0, "guest's_Hirshfeld_moment_muB": 0.65, "relaxation_volume_from_the_cell's_pressure_ang3": 9.9, "atoms": ["Ta 0.00 0.00 0.00", "Si 1.19 -0.85 -2.03", "Si 1.20 -0.84 2.03", "Si -0.01 2.50 0.01", "Si -2.36 -0.82 0.00", "Si -0.01 0.00 -3.87", "Si -0.01 0.01 3.87", "Si 2.25 3.15 0.00", "Si -2.22 -3.17 0.00", "Si -1.13 3.18 -1.95", "Si -3.38 0.01 1.95", "Si 3.38 -0.01 -1.94", "Si 1.13 -3.19 1.94", "Si -3.38 0.01 -1.95", "Si -1.13 3.19 1.95", "Si 3.39 -0.01 1.95", "Si 1.14 -3.19 -1.95"]}}, "run_times": ["r²SCAN relaxation of the host alone in the dipole's cell, with a search for lower electronic states, in our DFT code (576 atoms): 301 s on 32 vCPUs (AMD EPYC).", "a search of a defect's sites and shapes, with the learned potential PET-MAD, 2 runs (576 atoms): 318 to 411 s each on 16 vCPUs (AMD EPYC).", "r²SCAN relaxation of the defect in the dipole's cell, with a search for lower electronic states, in our DFT code, 15 runs (576 atoms): 44 to 79 s each on one H100.", "relaxations with a learned potential, and not DFT, 6 runs (576 atoms): 5 to 12 s each on one shared H100.", "HSE06 single point of the defect in the dipole's cell, with a search for lower electronic states, in our DFT code, 3 runs (576 atoms): 60 to 100 s each on one H100.", "HSE06 single point of the host alone in the dipole's cell, with a search for lower electronic states, in our DFT code (576 atoms): 44 s on one H200.", "r²SCAN relaxation of carriers that the clean core traps, in the dipole's cell, with a search for lower electronic states, in our DFT code, 2 runs (576 atoms): 362 to 719 s each on 32 vCPUs (AMD EPYC).", "dielectric-dependent r²SCAN hybrid single point of the defect in the dipole's cell, with a search for lower electronic states, in our DFT code (576 atoms): 79 s on one H100.", "dielectric-dependent r²SCAN hybrid single point of the host alone in the dipole's cell, with a search for lower electronic states, in our DFT code (576 atoms): 59 s on one H200.", "r²SCAN relaxation of the host alone in the perfect supercell, with a search for lower electronic states, in our DFT code (576 atoms): 321 s on 32 vCPUs (AMD EPYC).", "r²SCAN relaxation of the defect in the perfect supercell, with a search for lower electronic states, in our DFT code, 9 runs (576 atoms): 44 to 143 s each on one H100.", "HSE06 single point of the defect in the perfect supercell, with a search for lower electronic states, in our DFT code, 3 runs (576 atoms): 58 to 212 s each on one H100.", "HSE06 single point of the host alone in the perfect supercell, with a search for lower electronic states, in our DFT code (576 atoms): 47 s on one H100.", "dielectric-dependent r²SCAN hybrid single point of the defect in the perfect supercell, with a search for lower electronic states, in our DFT code (576 atoms): 251 s on one H100.", "dielectric-dependent r²SCAN hybrid single point of the host alone in the perfect supercell, with a search for lower electronic states, in our DFT code (576 atoms): 56 s on one H200."]}